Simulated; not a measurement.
{"formula": "Cs4NaU3O12", "space_group": "Im-3m", "property": "electric field gradients and quadrupole couplings", "method": {"name": "r²SCAN", "program": "dft", "known_error": "In our tests on 74 crystals, none a known magnet or with a U, 83 quadrupole couplings lay typically 10% from the measured ones, but small ones can be far off, and in four salts with nearly degenerate d orbitals Fe's Mössbauer splittings were mostly 1.6 to 3 times too large."}, "notes": ["The gradients are for atoms at rest. Vzz is the tensor's principal value of largest size. A coupling is the size of eQVzz/h, for the isotope's tabulated quadrupole moment Q (Stone, IAEA, INDC(NDS)-0833, 2021). A site's number counts its element's sites in the structure's order.", "Spin–orbit coupling is left out, which can move the gradients at and beside U. In our tests it moved some heavy elements' by next to nothing, and Bi's in Bi₂Se₃ by over half.", "The gradients are those of the magnetic state, whose order, uneven filling of the orbitals or slight distortion can give a site a gradient or an asymmetry that the structure's symmetry forbids. Where it makes a site's atoms differ, the largest is given. An NQR line leaves out the hyperfine field of that order, which would split it.", "The remaining notes are on the crystal's structure and ground state.", "Without a U, r²SCAN can turn an insulating oxide or halide with moments into a metal.", "r²SCAN can give a metal moments that are too large, or that the real one lacks, and can choose the wrong order."], "caution": "Some of these results are doubtful; see the notes after them.", "structure": {"cell": {"a": 8.908}, "sites": [["Cs", "8c", 0.25, 0.25, 0.25], ["Na", "2a", 0, 0, 0], ["U", "6b", 0, 0.5, 0.5], ["O", "12d", 0.25, 0, 0.5], ["O", "12e", 0.2885, 0, 0]], "relaxed_in": "r²SCAN", "starting_structure": "a calculated one from the Alexandria database"}, "values": {"sites": {"Cs": {"Vzz_1e21_V_per_m2": 3.92, "asymmetry": 0.0, "isotope": "133Cs", "quadrupole_coupling_size_MHz": 0.325, "highest_NQR_line_MHz": 0.07}, "Na": {"Vzz_1e21_V_per_m2": 0.0}, "U": {"Vzz_1e21_V_per_m2": null}, "O1": {"Vzz_1e21_V_per_m2": 1.67, "asymmetry": 0.0, "Vzz_axis": "along ⟨100⟩ (towards a neighbouring U)", "isotope": "17O", "quadrupole_coupling_size_MHz": 1.04, "highest_NQR_line_MHz": 0.311}, "O2": {"Vzz_1e21_V_per_m2": 3.1, "asymmetry": 0.0, "Vzz_axis": "along ⟨100⟩ (towards a neighbouring U)", "isotope": "17O", "quadrupole_coupling_size_MHz": 1.92, "highest_NQR_line_MHz": 0.576}}}, "ground_state": {"method": "r²SCAN", "program": "dft", "energy_above_hull_meV_per_atom": 41, "magnetic_order": "ferromagnetic"}, "notes_on_the_results": {"notes": ["In 10²¹ V/m², Vzz comes out as +69.8 (asymmetry 0.00) at U. That isn't given as a value, since the f shell may be partly filled, and this calculation can't be relied on for which of its orbitals are filled.", "By Löwdin's projections, O1's p orbital along the axis of Vzz holds 1.52 electrons, and the two across it 1.60 each on average; O2's p orbital along the axis of Vzz holds 1.48 electrons, and the two across it 1.57 each on average. These counts move charge from anions to cations, so they compare only between sites with like neighbours, and to about 0.03 electron. In our tests an imbalance of under 0.2 electron followed the gradient poorly.", "At Cs, a coarser mesh of k-points may change the gradient by up to a quarter, or by 0.04 × 10²¹ V/m² where it is small.", "The remaining notes are on the crystal's structure and ground state.", "The ground state's Fermi level lies less than 0.1 eV below a gap of about 2.2 eV, with 1 hole between them for every 20 atoms. A functional without exact exchange, or a high symmetry, can spread out a carrier that the real crystal traps.", "The moments vanish in a run with spin–orbit coupling, so the magnetic order that is given may exist only without it."]}, "run_times": {"this_property": ["r²SCAN single point with electric field gradients, 2 runs (20 atoms, spin-polarised): 51 s (7×7×7 k-mesh) and 75 s (500 k-points) on 16 vCPUs (Intel Xeon).", "r²SCAN single point (20 atoms, 7×7×7 k-mesh, spin-polarised): 36 s on 16 vCPUs (Intel Xeon).", "Together these used 43 vCPU-minutes."]}}